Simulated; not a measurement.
{"formula": "Mg2CdZnSe4", "space_group": "I-42m", "property": "point defect", "of": {"defect": "Li on Cd's site"}, "method": {"name": "r²SCAN+rVV10 supercell at one k-point, searched from several starting structures in PBEsol, corrected for its size, and set against HSE06's band edges", "program": "VASP 6.6.1, with our DFT code for the band edges and the permittivity, and pydefect 0.10.1 for the correction", "known_error": "Twenty-four acceptors' levels were 0.26 eV from measured ones on average, and mostly too deep, and localised holes were up to 0.8 eV too deep; formation energies were 0.5 eV off for Schottky and Frenkel pairs, nearly all in halides, and a like calculation of neutral oxygen vacancies was 0.8 eV off."}, "notes": ["Charges from +1 to −1 were calculated, in a supercell of 48 atoms whose images lie 11.0 Å apart. There, at one mean-value k-point, away from Γ, VASP relaxed ten defect structures with PBEsol, and then, with r²SCAN+rVV10, the best at each charge that the defect held. A relaxation stops, often at its first step in the second functional, once it is predicted to gain under 4 meV more in the first or 8 meV in the second, and that gain is counted. One that runs out of steps may have up to 50 meV left. The size correction (after Kumagai and Oba) uses a static permittivity of 7.9 to 8.1 by axis.", "The remaining notes are on the crystal's structure and ground state.", "The gap in r²SCAN+rVV10 is typically 20 to 30% too narrow, by our tests."], "caution": "Some of these results are doubtful; see the notes after them.", "values": {"host_band_gap_eV": 2.71, "stable_charges": [0, -1], "further_charges_may_be_stable": true, "transition_levels": [{"charges": "0/-1", "above_valence_band_eV": 0.62, "below_conduction_band_eV": 2.1, "kind": "hole localised at the defect"}], "formation_energy_with_fermi_level_at_valence_band_top_eV": {"+1": 1.45, "0": 1.05, "-1": 1.67}, "formation_energy_with_fermi_level_in_mid_gap_eV": 0.31, "growth_for_these_energies": {"favours_the_defect": "most", "chemical_potentials_from_elements_at_0_K_eV": {"Li": -2.1, "Cd": -1.39}, "in_equilibrium_with": ["the phases into which the crystal would decompose, in its place", "solid CdSe from the Materials Project", "solid MgSe from the Materials Project", "solid Li₂Se from the Materials Project", "solid MgSe₂ from the Materials Project"]}, "unpaired_electrons": {"0": 1, "-1": 0}, "capture_of_a_carrier": {"charge_before": 0, "captures": "electron", "zero_phonon_line_eV": 2.1, "relaxation_energy_eV": 0.65, "mean_phonon_energy_meV": 24, "huang_rhys_factor": 26.9, "classical_barrier_to_nonradiative_capture_eV": 0.81, "emission_peak_if_radiative_eV": 1.45, "emission_width_at_300_K_eV": 0.45}}, "structure": {"cell": {"a": 5.918, "c": 11.706}, "sites": [["Mg", "4d", 0, 0.5, 0.25], ["Cd", "2a", 0, 0, 0], ["Zn", "2b", 0, 0, 0.5], ["Se", "8i", 0.2359, 0.2359, 0.3755]], "relaxed_in": "r²SCAN+rVV10", "starting_structure": "a calculated one from the Alexandria database"}, "ground_state": {"method": "r²SCAN+rVV10", "program": "our DFT code", "energy_above_hull_meV_per_atom": 20, "magnetic_order": "none"}, "notes_on_the_results": {"notes": ["Aligned by the mean electrostatic potential, HSE06's valence-band top lies 0.32 eV below r²SCAN+rVV10's, and its conduction-band bottom 0.17 eV above r²SCAN+rVV10's, whose gap is 2.22 eV with the supercell's settings. Unless it is said below, a deep level stays put while those edges move, so its depth changes by that edge's shift.", "At the level (0/−1) the hole is localised on a single Se (one with 1 Li, 2 Mg and 1 Zn neighbours). Its energy is taken from the orbital that it empties, in the distorted cell with that orbital filled, since r²SCAN would spread it out, and moves with the valence-band top from r²SCAN to HSE06. It isn't known whether the defect can turn positive, since no starting structure put a second hole into the first one's distortion.", "At a charge of −1, it has 4 Se at 2.56 Å, where Cd had 4 Se at 2.65 Å. At a charge of 0 the defect has the localised hole. 68% of its orbital is on one Se, with 9% on another Se nearby. The first Se's bond to Zn, of 2.42 Å, lengthens by 0.07 Å, its 2 bonds to Mg, of 2.52 Å, lengthen by 0.09 Å, and its bond to Li, of 2.57 Å, lengthens by 0.69 Å. The Se moves 0.42 Å relative to those neighbours.", "At a charge of +1 it or the atoms near it can rearrange, but the best such structure that was found misses being stable by 0.40 eV where it comes nearest: it has 4 Se at 2.41 to 2.56 Å, where Cd had 4 Se at 2.65 Å, and lies 0.5 Å off the site, and 2 Se atoms have moved 0.9 to 1.0 Å off their sites, and two Se have formed a bond of 2.42 Å.", "These energies put the crystal 20 meV per atom above its competing phases of other formulas, which is within the functional's error, so it is taken as level with them, which narrows the chemical potentials' range or fixes them.", "At a charge of 0 the defect can capture an electron from the conduction-band bottom, which frees 2.10 eV. The atoms then move, by 4.2 amu^½ Å in mass-weighted distance, and give 0.65 eV to phonons, so the emission peaks at 1.45 eV. Of that relaxation, 0.12 eV is the correction for the cell's size, mostly for the ions' polarisation beyond it. The motion and its forces are only those within the cell. By the forces that set off that motion, the phonons' mean energy is 24 meV, and so the Huang–Rhys factor is 27. That makes the band 0.29 eV wide at half its height in the cold, and 0.45 eV at 300 K. The two states' parabolas cross 0.81 eV up, which is the classical barrier to capture without light. Any error in HSE06's gap passes into these energies. Stiff modes rule the phonons' mean energy, so the Huang–Rhys factor is a lower bound. In our tests in GaN, this method's emission peaks were 0.15 to 0.9 eV too low.", "With the Fermi level less than 1.04 eV below the conduction-band bottom its energy is below zero, so it would form until it had pushed the Fermi level back.", "Only the nearest neighbours are listed, so longer bonds may be left out. HSE06 often makes so wide a gap too narrow, by a few tenths of an eV or, in the widest, by over 2 eV, so levels may lie further from one edge or both than is given, and one just inside the true gap may be missed. The edges' error also passes into the formation energies of charged states, and of those with a shallow or localised carrier."]}, "run_times": {"this_property": ["Our DFT code, r²SCAN single point, 2 runs (8 atoms): 6 s (75 k-points) and 11 s (200 k-points) on 4 vCPUs.", "Our DFT code, r²SCAN single point with band energies, 3 runs (8 atoms): from 5 s (75 k-points, bands at 3 k-points) to 17 s (75 k-points, bands at 49 k-points) on 4 vCPUs, summing to 30 s.", "Our DFT code, HSE06 single point (8 atoms, 75 k-points): 55 s on 16 vCPUs (AMD EPYC).", "Our DFT code, r²SCAN DFPT Γ-point phonons, permittivity and Born charges with their ground state (8 atoms, 75 k-points, further k-points of its own for the field's response): 23 s on 16 vCPUs (AMD EPYC).", "pydefect, finite-size charge corrections, 15 runs: 2 to 4 s each on 4 vCPUs (AMD EPYC), summing to 38 s.", "Its runs, timed or not, include those on the perfect crystal, and any on an element, but not those behind its hull of competing phases."]}}